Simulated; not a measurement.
{"formula": "SiP2O7", "space_group": "P6_3/m", "property": "refractive index and optical absorption", "method": {"name": "r²SCAN by independent particles, moved to HSE06's gap, without excitons, local fields, phonons or spin–orbit coupling", "program": "dft", "known_error": "In our tests on 54 crystals with direct gaps over 1.2 eV, it missed the refractive index measured below the gap by 3% on average, while Abbe numbers were about a quarter too high, and absorption near the edge was often only half the measured."}, "notes": ["The onsets share the error of HSE06's gap. In our tests on 19 crystals other than halides to which it gave over 6 eV, HSE06 missed the measured gap, mostly an edge of absorption, by 0.65 eV on average, and was usually too narrow.", "The remaining notes are on the crystal's structure and ground state.", "A real form can lie above another if it is made at high pressure or temperature. DFT can also misrank two forms, as r²SCAN puts rutile above anatase, and hcp Co above bcc.", "The gap in r²SCAN is typically 20 to 30% too narrow, by our tests."], "structure": {"cell": {"a": 4.72, "c": 12.032}, "sites": [["Si", "2b", 0, 0, 0], ["P", "4f", "1/3", "2/3", 0.12], ["O", "2c", "1/3", "2/3", 0.25], ["O", "12i", 0.064, 0.3298, 0.086]], "relaxed_in": "r²SCAN", "starting_structure": "a calculated one from the Open Quantum Materials Database"}, "values": {"refractive_index_at_long_wavelengths": 1.57, "electronic_permittivity": 2.47, "refractive_index_at_589_nm": 1.58, "refractive_index_at_589_nm_by_polarisation": {"across c": 1.59, "along c": 1.57}, "birefringence_at_long_wavelengths": 0.017, "birefringence_at_589_nm": 0.017, "abbe_number": 95, "onset_of_direct_absorption_at_1_per_μm_eV": 9.02, "onset_above_band_gap_eV": 0.83, "onset_of_direct_absorption_at_10_per_μm_eV": 10.02, "direct_absorption_at_589_nm_per_μm": 0, "efficiency_of_an_ideal_solar_cell_0.5_μm_thick_by_direct_absorption_percent": 0.0}, "ground_state": {"method": "r²SCAN", "program": "dft", "energy_above_hull_meV_per_atom": 6, "magnetic_order": "none"}, "notes_on_the_results": {"notes": ["Every transition is moved up by 1.21 eV, which makes the least direct gap 8.19 eV, as in HSE06. That is also its band gap.", "The transition across r²SCAN's least direct gap, at Γ, is forbidden or nearly so: its Kane energy 2|p|²/m is under 0.01 eV. The first transition at that point whose mean Kane energy is 1 eV or more lies 0.56 eV higher.", "Direct absorption that is under 1 per μm, but can still matter in a thick piece, begins at the least direct gap of 8.19 eV.", "Some polarisation reaches 1 per μm at 8.94 eV, and at 9.08 eV all of them do, a spread of 0.14 eV. By axis, it is first reached at 8.94 eV across c and 9.08 eV along c.", "Up to 15 eV, the mean ε₂, smoothed, has a peak of 3.7 at 11.8 eV.", "The remaining notes are on the crystal's structure and ground state.", "The crystal lies 6 meV per atom above another structure of this formula, a measured one (COD 8103663) in space group P2_1/c."]}, "run_times": {"this_property": ["HSE06 single point with band energies (20 atoms, 32 k-points, bands at 3 k-points): 21 s on 16 vCPUs (AMD EPYC).", "r²SCAN single point with independent-particle optics, 2 runs (20 atoms, 108 k-points): 12 s (1 k-point for the optics, 41 empty bands) and 3.2 min (61 empty bands) on 4 vCPUs (AMD EPYC).", "Together these used 19 vCPU-minutes."]}}